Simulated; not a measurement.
{"formula": "Zr2NiPtCu2In2", "space_group": "P-4m2", "property": "plasma frequency and Fermi velocity", "method": {"name": "r²SCAN", "program": "The DFT code and BoltzTraP2 26.3.1", "known_error": "In our tests on 28 metals, its plasma frequencies missed the measured ones by 13% in the median and were mostly too high, most of all in the magnets Fe and FeSn, at 1.7 and 2.6 times the measured."}, "notes": ["BoltzTraP2 interpolated the bands from 160 irreducible k-points. The sums over the Fermi surface are at 300 K, without spin–orbit coupling. The plasma frequency is Drude's, unscreened. All electrons are taken to have one mean free path λ, which isn't calculated. Correlations that make electrons heavier are left out."], "structure": {"cell": {"a": 4.514, "c": 6.491}, "sites": [["Zr", "2g", 0, 0.5, 0.2436], ["Ni", "1a", 0, 0, 0], ["Pt", "1c", 0.5, 0.5, 0.5], ["Cu", "1b", 0.5, 0.5, 0], ["Cu", "1d", 0, 0, 0.5], ["In", "2g", 0, 0.5, 0.7612]], "relaxed_in": "r²SCAN", "starting_structure": "a calculated one from the Open Quantum Materials Database"}, "values": {"plasma_frequency_eV": 3.23, "rms_fermi_velocity_1e5_m_per_s": 4.33, "resistivity_times_mean_free_path_1e-16_ohm_m2": 21.4, "lowest_plasma_frequency_eV": 3.22, "highest_plasma_frequency_eV": 3.23, "resistivity_times_mean_free_path_along_best_axis_1e-16_ohm_m2": 20.9, "resistivity_times_mean_free_path_along_worst_axis_1e-16_ohm_m2": 22.5}, "ground_state": {"method": "r²SCAN", "program": "dft", "energy_above_hull_meV_per_atom": 22, "magnetic_order": "none"}, "notes_on_the_results": {"notes": ["The plasma frequency is 3.22 eV in the ab plane and 3.23 along c, with a root mean square of 3.23. On their own k-mesh, these sums have 0.35 states per eV and atom at the Fermi level.", "The resistivity times λ is 20.9 × 10⁻¹⁶ Ω m² in the ab plane and 22.5 along c, with a harmonic mean of 21.4."]}, "run_times": {"this_property": ["r²SCAN single point with band energies, 2 runs (8 atoms, 360 k-points): 20 s (bands at 63 k-points) and 31 s (bands at 160 k-points) on 4 vCPUs (AMD EPYC).", "r²SCAN single point with band energies (8 atoms, 360 k-points, bands at 320 k-points): 20 s on 16 vCPUs (AMD EPYC).", "BoltzTraP2, band interpolation and Boltzmann transport, 2 runs (8 atoms, 6 bands): 4 s (63 irreducible k-points) and 4 s (160 irreducible k-points) on 4 vCPUs (Intel Xeon).", "Together these used 9.3 vCPU-minutes."]}}